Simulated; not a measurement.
{"formula": "La3RuSn", "space_group": "P-1", "property": "relaxed structure and formation energy", "method": {"name": "r²SCAN", "program": "dft", "known_error": "On alloys and other crystals with few anions or none in our tests, it missed measured formation enthalpies by 0.05 eV per atom and volumes by 1.5% on average. Its competing phases and elements may have used any of our builds. Put on one zero, their energies agreed within 0.13 meV per atom in nine of ten, but about one magnetic run in fifty ended in another state."}, "notes": ["The values with spin–orbit coupling rest on a further run, with no atom moved. All the others leave it out.", "The hull is built from a list of measured and predicted phases of these elements, in the same method. Most of those were relaxed by a learned potential and then loosely by DFT, which in a few left the potential's cell as it was.", "In our tests the cohesive energies of 22 transition metals missed by 0.4 eV per atom on average, and a compound carries its elements' errors in proportion.", "The states at the Fermi level are averaged over about 0.1 eV.", "A label such as La1 counts that element's sites, in the structure's order.", "The formation energy is relative to double hcp La, hcp Ru and grey Sn.", "r²SCAN puts grey tin, the reference for Sn, about 0.1 eV per atom too far below white tin, the metal (against the real difference in Mehl et al., arXiv:2010.07168). So a metal's formation energy can be about 0.1 eV too high for each Sn atom, as our fit to measured intermetallics also finds, with a wide scatter. That changes its energy above the hull only where elemental Sn is a competing phase."], "values": {"formation_energy_eV_per_atom": -0.576, "energy_above_hull_meV_per_atom": 56, "cohesive_energy_eV_per_atom": 4.85, "band_gap_eV": 0.0, "states_at_fermi_level_per_eV_per_atom": 0.75, "unenhanced_sommerfeld_coefficient_mJ_per_K2_per_mol_of_atoms": 1.76, "density_g_per_cm3": 7.15, "volume_Å3_per_atom": 29.57, "magnetic_order": "none", "formation_energy_with_spin_orbit_eV_per_atom": -0.575, "band_gap_with_spin_orbit_eV": 0.0, "states_at_fermi_level_with_spin_orbit_per_eV_per_atom": 0.75, "dimensions_of_bonding": 3, "is_polar": false, "nearest_neighbours_Å": {"La–Ru": 2.53, "Ru–Sn": 2.89}, "neighbours": {"La1": "3 Ru (1 at 3.11, 1 at 3.26 and 1 at 3.31 Å), 3 Sn (1 at 3.32, 1 at 3.61 and 1 at 3.65 Å) and 7 La at 3.66 to 3.92 Å", "La2": "2 Ru at 2.68 and 2.95 Å (66° apart), 7 La at 3.37 to 3.92 Å and 3 Sn (1 at 3.39, 1 at 3.46 and 1 at 3.64 Å)", "La3": "2 Ru at 2.53 and 3.49 Å, 6 La at 3.37 to 4.02 Å and 3 Sn (1 at 3.45, 1 at 3.46 and 1 at 3.55 Å)", "Ru": "7 La at 2.53 to 3.49 Å, 1 Sn at 2.89 Å and 1 Ru at 3.07 Å", "Sn": "1 Ru at 2.89 Å and 9 La at 3.32 to 3.65 Å [1 more La at 4.35 Å]"}, "lowest_mixture_of_other_formulas": [{"formula": "La5RuSn2", "space_group": "Pbam", "share_of_atoms": 0.8, "formation_energy_eV_per_atom": -0.713, "structure_is_from": "Alexandria"}, {"formula": "LaRu", "space_group": "P6_3/mmc", "share_of_atoms": 0.2, "formation_energy_eV_per_atom": -0.244, "structure_is_from": "OQMD"}], "energy_above_that_mixture_meV_per_atom": 43}, "structure": {"cell": {"a": 6.156, "b": 7.011, "c": 6.989, "alpha": 85.48, "beta": 79.58, "gamma": 87.88}, "sites": [["La", "2i", 0.1397, 0.2077, 0.3525], ["La", "2i", 0.3215, 0.043, 0.8225], ["La", "2i", 0.3449, 0.524, 0.7694], ["Ru", "2i", 0.3707, 0.8137, 0.5282], ["Sn", "2i", 0.1583, 0.715, 0.2133]], "relaxed_in": "r²SCAN", "before_relaxation": {"source": "a calculated one from the Alexandria database", "space_group": "P-1", "cell": {"a": 6.014, "b": 7.036, "c": 7.222, "alpha": 87.11, "beta": 76.76, "gamma": 88.62}, "sites": [["La", "2i", 0.132, 0.2153, 0.367], ["La", "2i", 0.3192, 0.0396, 0.8195], ["La", "2i", 0.3404, 0.5147, 0.7708], ["Ru", "2i", 0.3653, 0.8114, 0.5075], ["Sn", "2i", 0.1669, 0.7175, 0.1982]]}}, "notes_on_the_results": {"notes": ["DFT reaches this structure both by itself and after a learned potential has taken the relaxation's first steps. No distortion of lower symmetry was looked for, except any that an order of spins or orbitals brings, so the crystal may be unstable against one.", "The crystal lies 56 meV per atom above another structure of this formula, one built by analogy with a form of La₃RhSn, in space group Pnma. That structure has a formation energy of −0.632 eV per atom and 30.5 Å³ per atom, and is listed with 20 atoms in its primitive cell. On its own mesh of k-points, that structure's gap is zero in r²SCAN.", "No lower state came from starting with parallel or opposed spins."]}, "run_times": {"relaxation_and_ground_state": ["The learned potential PET-MAD, first guess at the structure, which DFT may not use (10 atoms): 26 s on 4 vCPUs (Intel Xeon).", "r²SCAN single point, 2 runs (10 atoms, 36 k-points, spin-polarised): 53 s to 2.4 min each on 4 vCPUs (Intel Xeon).", "r²SCAN single point, 12 runs: from 10 s (10 atoms, 140 k-points, light settings) to 90 s (20 atoms, 70 k-points, spin-polarised, light settings) on 16 vCPUs (Intel Xeon), summing to 7.6 min.", "r²SCAN relaxation, 3 runs (10 atoms): from 27 s (60 k-points, 6 steps) to 1.9 min (144 k-points, 12 steps) on 16 vCPUs (Intel Xeon), summing to 3.4 min.", "r²SCAN single point with band energies (10 atoms, 160 k-points, bands at 394 k-points): 49 s on 16 vCPUs (Intel Xeon).", "r²SCAN single point with density of states (10 atoms, 60 k-points, 480-point k-mesh for the density of states): 15 s on 16 vCPUs (Intel Xeon).", "r²SCAN+SOC single point with density of states (10 atoms, 60 k-points, 480-point k-mesh for the density of states): 80 s on 16 vCPUs (Intel Xeon).", "Together these used 3.8 vCPU-hours."]}}